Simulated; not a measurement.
{"formula": "FeCoGeSi", "space_group": "P2_1", "property": "Bader charges", "method": {"name": "r²SCAN, with Bader's analysis of the density", "program": "our DFT code", "known_error": "In our tests on over 100 crystals, our DFT code's and VASP's mean charges of an element differed by 0.01 e in the median, and by about 0.3 e at most, in perchlorates, where our DFT code's match a calculation with all the electrons."}, "notes": ["A Bader charge is not an oxidation state: in a salt it's usually smaller, and in an alloy it also counts how the atoms share the space.", "Our own script averages the atoms' charges, and gives any maximum of the density on a bond between two like atoms of a non-metal or metalloid to those atoms.", "Electrons between the atoms, as in an electride, count as an atom's unless the density has a maximum there.", "The remaining notes are on the crystal's structure and ground state.", "r²SCAN puts the magnetic metals Cr, Fe and Co too low in energy beside many of their compounds, so one that has been made can seem unstable, most of all where that element is among its competing phases.", "r²SCAN can give a metal moments that are too large, or that the real one lacks, and can choose the wrong order."], "caution": "The crystal's structure or ground state is in some doubt; see the notes after the results.", "structure": {"cell": {"a": 4.531, "b": 4.489, "c": 4.526, "beta": 90.67}, "sites": [["Fe", "2a", 0.1314, 0, 0.3826], ["Co", "2a", 0.3606, 0.2722, 0.894], ["Ge", "2a", 0.3415, 0.4794, 0.407], ["Si", "2a", 0.1564, 0.7972, 0.914]], "relaxed_in": "r²SCAN", "starting_structure": "a calculated one, made by putting other elements into a structure from the Materials Project or the Crystallography Open Database and relaxing it with the learned potential PET-OMat"}, "values": {"mean_charges_e": {"Fe": -0.09, "Co": -0.26, "Ge": 0.03, "Si": 0.31}, "mean_basin_volumes_Å3": {"Fe": 10.8, "Co": 11.1, "Ge": 12.7, "Si": 11.4}}, "ground_state": {"method": "r²SCAN", "program": "our DFT code", "energy_above_hull_meV_per_atom": 146, "magnetic_order": "ferromagnetic", "kind_of_order_is_decided_in_this_method": false}, "notes_on_the_results": {"notes": ["The remaining notes are on the crystal's structure and ground state.", "The magnetic order is undecided, since the lowest states are too close to rank with confidence."]}, "run_times": {"this_property": ["Our DFT code, r²SCAN single point with Bader charges (8 atoms, 972 k-points, spin-polarised): 60 s on 16 vCPUs (AMD EPYC)."]}}